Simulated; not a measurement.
{"formula": "YCu8In3", "space_group": "R3m", "property": "phonon-limited electrical resistivity", "method": {"name": "Harmonic phonons and their coupling to the electrons by linear response in r²SCAN, without spin–orbit coupling, and then the Boltzmann equation, whose result our own script scales to the converged plasma energy", "program": "dft", "known_error": "In our tests it gave 0.35 to 1.6 times the measured resistivities of 37 compounds, and typically 0.85 times."}, "notes": ["The mesh of phonons stands for a supercell 14 Å wide. The electrons' smearing of 0.4 eV, with which the phonons were calculated, can hide a weak charge-density wave. For the sums over the Fermi surface, the phonons and their coupling were interpolated onto a much denser mesh.", "The resistivity that is given without an axis is the inverse of the conductivity's mean over directions, the mean free path is a mean too, and the plasma energy a root mean square.", "In our tests on 20 superconductors, λ in r²SCAN was typically 1.5 times the value inferred from experiment."], "structure": {"cell": {"a": 5.024, "c": 24.829}, "sites": [["Y", "3a", 0, 0, 0], ["Cu", "3a", 0, 0, 0.1872], ["Cu", "3a", 0, 0, 0.6879], ["Cu", "9b", 0.1657, 0.8343, 0.772], ["Cu", "9b", 0.1675, 0.8325, 0.269], ["In", "3a", 0, 0, 0.3779], ["In", "3a", 0, 0, 0.4997], ["In", "3a", 0, 0, 0.8738]], "relaxed_in": "r²SCAN", "starting_structure": "a calculated one from the Alexandria database"}, "values": {"resistivity_300K_microohm_cm": 15, "resistivity_by_axis_300K_microohm_cm": {"a": 14, "c": 18}, "resistivity_rise_300K_percent_per_K": 0.35, "resistivity_77K_microohm_cm": 2.8, "resistivity_of_8nm_wire_along_best_of_three_axes_300K_microohm_cm": 31, "current_weighted_mean_free_path_300K_nm": 18, "drude_lifetime_300K_fs": 24, "electronic_thermal_conductivity_by_wiedemann_franz_300K_W_per_m_K": 49, "plasma_energy_eV": 3.7, "plasma_energy_by_axis_eV": {"a": 3.9, "c": 3.4}, "root_mean_square_fermi_speed_1e6_m_per_s": 0.66, "states_of_both_spins_at_fermi_level_per_eV_per_atom": 0.18, "electron_phonon_coupling_lambda": 0.17, "transport_electron_phonon_coupling": 0.17, "phonon_energy_below_which_half_of_the_transport_coupling_lies_meV": 12, "phonon_energy_below_which_half_of_the_resistivity_at_77K_lies_meV": 11}, "ground_state": {"method": "r²SCAN", "program": "dft", "energy_above_hull_meV_per_atom": 12, "magnetic_order": "none"}, "notes_on_the_results": {"notes": ["In μΩ cm, the resistivity is 1207 times the transport coupling, λ_tr, over the square of the plasma energy in eV, times 0.97 for how fully 300 K excites the phonons, and times 1.01 for the rest: the current favours the states that scatter least, and the bands change within kT of the Fermi level. The rise with temperature and the value at 77 K are by Ziman's formula, which at 77 K lay 10 to 80% above the full Boltzmann equation in our tests.", "The wire is a square one along b, the best of three directions at right angles, whose walls scatter every electron diffusely. Wires in other directions may differ: in our two tests on cubic metals, they gave up to 7% more in NiAl, and about twice as much in ReO₃.", "The mean free path isn't scaled to the converged plasma energy, and its convergence with the mesh for the Fermi surface wasn't checked. With an eighth of the points on the mesh for the Fermi surface, the resistivity comes out 1% higher, and the wire's differs by 1%. The full mesh's density of states is within 3% of the converged one. The phonons' own mesh wasn't refined. At q = (0, 0, 1.5) and q = (0.5, 0, 0.5) in the reciprocal axes of the cell that is given, where a distortion would double the primitive cell, the phonons are merely interpolated, so an instability there could be missed."]}, "run_times": {"this_property": ["r²SCAN single point, 2 runs (12 atoms): 6 s (50 k-points) and 28 s (500 k-points) on 4 vCPUs (Intel Xeon).", "r²SCAN relaxation (12 atoms, 256 k-points, 2 steps): 7 s on 16 vCPUs (Intel Xeon).", "r²SCAN DFPT electron–phonon coupling with its ground state, Boltzmann resistivity and Eliashberg equations (12 atoms, 128 k-points, 16-point q-mesh, 3,456-point fine k- and q-mesh): 45 min on 60 vCPUs (Intel Xeon).", "Together these used 45 vCPU-hours."]}}